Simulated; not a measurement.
{"formula": "Tb3Ru4Si12", "space_group": "Cmce", "property": "orbital make-up of the electronic states", "method": {"name": "r²SCAN, with Löwdin's projections of the states", "program": "our DFT code", "known_error": "In our tests on 61 crystals, our DFT code and VASP agreed within 0.05 eV on a centre and 1 point on a share nine times in ten, but another choice of orbitals often changes a share by 10 to 60% of itself, and typically moves a centre by 0.1 eV, or by 0.3 for an early metal's d and 0.7 for a metal's p."}, "notes": ["Our DFT code projects the states on free atoms' orbitals, made orthogonal by Löwdin's method, and our own script averages over energy, so counts and shares are approximate.", "A shell's centre is the mean energy of the middle 80% of its filled states, over all its element's atoms, and its marks are the means around their 10% and 90% points. Its count includes its share of the bonds, so a formally empty shell has one too.", "Energies are from the Fermi level, and states are counted down to −12 eV, or −17 for Tb 5d and Si 3p. A shell may have gaps between its marks, so its centre is a mean and needn't be a level. Weight in a distant band can pull a mark far out, and the centre too.", "Densities of states are of both spins, and are converged to about 5%, except beside narrow peaks and in dips. Those at the Fermi level are averaged over about 0.1 eV, so beside a steep edge they take in its tail.", "The rest of the states lies in shells that aren't named, such as most elements' outer s, or in no orbital, as between the atoms. Most metals' empty p shells aren't projected on, so their neighbours' counts and shares take in part of that weight.", "The d shell of Tb is wide enough to take in part of the neighbours' states, so its weight in the filled states and at the Fermi level can be too high.", "The remaining notes are on the crystal's structure and ground state.", "Tb is calculated as trivalent, with its 4f electrons held in the core, so their moment and levels are left out. Its PAW file is pslibrary's, regenerated with an added f projector that was set by agreement with VASP."], "structure": {"cell": {"a": 18.461, "b": 8.114, "c": 8.118}, "sites": [["Tb", "4a", 0, 0, 0], ["Tb", "8e", 0.25, 0.2468, 0.25], ["Ru", "8d", 0.1688, 0, 0], ["Ru", "8f", 0, 0.1269, 0.6271], ["Si", "8d", 0.2945, 0, 0], ["Si", "8f", 0, 0.166, 0.3342], ["Si", "16g", 0.1171, 0.0043, 0.7271], ["Si", "16g", 0.1171, 0.2272, 0.5054]], "relaxed_in": "r²SCAN", "starting_structure": "a calculated one from the Materials Project"}, "values": {"filled_shells": {"Tb 5d": {"electrons_per_atom": 2.3, "centre_eV": -3.73, "lower_mark_eV": -8.7, "upper_mark_eV": -1.1}, "Ru 4d": {"electrons_per_atom": 7.6, "centre_eV": -3.27, "lower_mark_eV": -5.9, "upper_mark_eV": -1.4}, "Si 3p": {"electrons_per_atom": 2.7, "centre_eV": -4.57, "lower_mark_eV": -9.4, "upper_mark_eV": -1.5}}, "states_at_the_fermi_level_per_eV_per_atom": 0.21, "mean_states_per_eV_per_atom_in_ranges_from_the_fermi_level": {"−1.5 to 0 eV": 0.29, "−0.3 to 0 eV": 0.18, "0 to 0.3 eV": 0.19, "0 to 1.5 eV": 0.38}, "shares_at_the_fermi_level_percent": {"Si 3p": 32, "Ru 4d": 31, "Tb 5d": 23, "the rest": 14}, "states_at_the_fermi_level_per_eV_per_atom_of_its_element": {"Tb 5d": 0.31, "Ru 4d": 0.31, "Si 3p": 0.11}}, "ground_state": {"method": "r²SCAN", "program": "our DFT code", "energy_above_hull_meV_per_atom": 3, "magnetic_order_without_4f_moments": "none"}, "notes_on_the_results": {"notes": ["Within 1.5 eV of the Fermi level the density of states, per eV and atom and averaged over about 0.1 eV, is highest (0.52) at +0.65 eV. Within 1.5 eV of the Fermi level it is lowest (0.078) at −0.35 eV."]}, "run_times": {"this_property": ["Our DFT code, r²SCAN single point with density of states (38 atoms, 5×5×5 k-mesh, 648-point k-mesh for the density of states): 1.9 min on 16 vCPUs (AMD EPYC)."]}}